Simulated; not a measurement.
{"fragment": "Al(CH3)2F", "formula": "AlC2H6F", "face": "Ni₂Al₃(10-11)", "about": "Part of a network of reactions for the thermal atomic layer deposition of Ni2Al3 on itself. The slab was cut from the crystal at rev-vdW-DF2's lattice (a = 4.023, c = 4.895 Å), and is 8.5 Å thick, with its lowest 56% of atoms held and Al outermost. In rev-vdW-DF2 it had the lowest surface energy of 27 endings of 9 low-index faces that aren't polar, each in its smallest cell, at chemical potentials midway between those of the film's equilibria with its two neighbouring solids. In rev-vdW-DF2's tests of this slab with Cl, CO and an adatom, a finer k-mesh than the energies' moved an energy of adsorption by up to 0.01 eV (0.9%), a wider cell (where the site was the same) by 0.01 eV (0.9%), and more held layers by 0.04 eV (2.9%), where the percentages are of those energies' mean size.", "method": "Plane-wave PAW DFT. rev-vdW-DF2 made the structures and vibrations, from starts that learned potentials proposed, and r²SCAN+rVV10, optB88-vdW and RPBE are single points on those structures. optB88-vdW is close kin to rev-vdW-DF2, so their agreement shows little, and RPBE has no dispersion, so it binds large fragments too weakly. A star marks what is adsorbed. Each fragment is alone in its cell on a clean face, where a film that grows is crowded and rough. Energies are electronic, with no zero-point energy unless they say so. The slab is Al60Ni30, with its lowest 50 atoms held, in a cell of 1.21 nm² by 27.5 Å, with a dipole correction. Its k-mesh is 2×2 shifted for structures and 3×3 for energies, which are extrapolated from a Gaussian smearing of 0.2 eV. Each energy had a search for lower electronic states. rev-vdW-DF2's also tested for a magnet, and the other methods have spin only where it found one. Free molecules and solids were relaxed in rev-vdW-DF2 too, in cells and meshes of their own, and each method has one cutoff for them and the slab. Atoms count as bonded within 1.22 times the sum of their covalent radii plus 0.1 Å, and hollows of different stacking aren't told apart. Wavenumbers are with the slab held still, so by the reduced mass the stretch of a bond to one of its atoms is too low, by up to about half where that atom is much the lighter.", "search": "The learned potential PET-MAD relaxed 112 starts, which were made by docking it at random sites. It then tried 64 changes to the lowest. Another learned potential relaxed 144 more starts. DFT relaxed 5 of the proposed structures.", "known_errors": ["Against 9 binding energies of H, O and small molecules on Ru, Rh and Ir, derived from measurements, the mean absolute error was 0.33 eV (29% of the mean size) in rev-vdW-DF2, 0.49 (43%) in r²SCAN+rVV10, 0.33 (29%) in optB88-vdW and 0.29 (25%) in RPBE. In rev-vdW-DF2, all of them were too strong. RPBE's error is mostly that of NH₃ and two alkanes, which it binds too weakly or not at all. In rev-vdW-DF2, 7 differences between them of over 0.2 eV (0.61 on average) were 25% off, and 100% had the right sign. So rev-vdW-DF2 missed our pass mark (0.2 eV and 25%, with differences under 50% off and 85% right in sign). Trends between faces are barely tested. No measured case had a halogen, a precursor or a large ligand, or was on Mo or a compound.", "In all 26 whole reactions that were checked against tabulated enthalpies (of metal halides, carbonyls and RuO₄), all four methods put the way from the gaseous precursor to the film too far uphill, by a mean 1.6 to 1.9 eV a molecule (47% to 57% of the mean size). Their spread doesn't show this error, and how it's shared among the steps is unknown.", "A random 75 early fragments were searched again, about three times as hard and from another seed. In rev-vdW-DF2 that found a state over 0.1 eV lower (3% of a mean formation energy) in 6 of them, by at most 0.8 eV. The larger ones among them had had about 50 to 65 starts on PET-MAD, where later ones have 112."], "first_starts_that_became_something_else_on_PET-MAD": {"Al(CH3)F* + CH3*": 6}, "adsorption_energy_eV": {"reaction": "Al(CH3)2F(g) → Al(CH3)2F*", "rev-vdW-DF2": -1.71, "r²SCAN+rVV10": -1.87, "optB88-vdW": -1.82, "RPBE": -1.11, "range": "0.76 eV, 47% of their mean size (0.16 eV without RPBE)", "signs": "agree"}, "formation_energy_eV": {"reaction": "Al(solid) + 2 CH4(g) + HF(g) → Al(CH3)2F* + 1.5 H2(g)", "rev-vdW-DF2": -1.8, "r²SCAN+rVV10": -1.86, "optB88-vdW": -2.15, "RPBE": -1.07, "range": "1.08 eV, 63% of their mean size (0.35 eV without RPBE)", "signs": "agree"}, "desorption": {"about": "Whole, by detailed balance with an ideal gas, assuming that every collision sticks with no barrier, on 15 sites a nm². It may react sooner. The adsorbate's atoms vibrate harmonically on a rigid slab, with imaginary modes and those under 50 cm⁻¹ raised to that, which understates the entropy of what is loosely bound.", "°C": [200, 300, 400], "rev-vdW-DF2_zero_point_change_on_adsorbing_eV": 0.01, "free_energy_of_adsorption_at_10_Pa_eV": {"rev-vdW-DF2": [-0.42, -0.16, 0.1], "r²SCAN+rVV10": [-0.57, -0.31, -0.06], "optB88-vdW": [-0.53, -0.27, -0.01], "RPBE": [0.18, 0.44, 0.7]}, "log10_rate_constant_per_s": {"rev-vdW-DF2": [-0.5, 2.6, 4.6], "r²SCAN+rVV10": [-2.1, 1.2, 3.5], "optB88-vdW": [-1.7, 1.6, 3.8], "RPBE": [5.9, 7.8, 9.1], "range": [8.0, 6.6, 5.6], "range_without_RPBE": [1.6, 1.4, 1.1]}}, "in_rev-vdW-DF2": {"bonded": "Al to 1 Al; F to 1 Al", "bonds_to_the_slab_Å": {"Al1–Al(s)": [2.66], "F10–Al(s)": [1.82]}, "own_bonds_Å": {"Al1–C2": 1.97, "Al1–C6": 1.98, "Al1–F10": 1.9}, "bader_charge_e": -0.37, "bader_charges_e": {"Al1": 2.11, "C2": -0.7, "C6": -0.7, "F10": -0.96}, "work_function_eV": {"clean": 3.87, "with_it": 4.28}, "largest_move_of_a_slab_atom_Å": 0.31, "wavenumbers_cm-1": "37 60 69 89 100 109 128 157 189 213 352 409 546 565 591 656 658 690 1168 1173 1392 1394 1397 1404 2908 2909 2973 2977 2987 2988", "poses_and_their_eV_above_it_on_the_structures_mesh": [["Al to 1 Al; F to 1 Al", 0.0], ["Al to 3 Al; F to 1 Al", 0.11], ["Al to 3 Al; C to 1 Al; F to 1 Al", 0.18], ["Al to 4 Al and 1 Ni; C to 1 Al; F to 1 Al", 0.22], ["Al to 4 Al; C to 1 Al; F to 1 Al", 0.24]], "structure_Å": "Al1 0.00 0.00 2.68; C2 -0.26 1.70 3.65; H3 0.70 2.14 3.95; H4 -0.85 1.55 4.57; H5 -0.79 2.46 3.05; C6 0.55 -1.64 3.63; H7 1.59 -1.57 3.99; H8 0.49 -2.55 3.01; H9 -0.09 -1.82 4.52; F10 -1.72 -0.40 1.97; Al(s) 0.96 0.15 0.20; Al(s) -1.92 -0.65 0.18"}, "run_times": ["a search for a fragment's poses with the learned potential PET-MAD (100 atoms): 936 s on 16 vCPUs (Intel Xeon).", "relaxations with a learned potential, and not DFT (100 atoms): 27 s on one shared H100.", "rev-vdW-DF2 relaxation of a slab, 6 runs (90 to 100 atoms): 31 to 379 s each on 16 vCPUs (AMD EPYC, Intel Xeon).", "rev-vdW-DF2 single point on a slab, with a search for lower electronic states, 3 runs (90 to 100 atoms): 22 to 587 s each on 16 vCPUs (AMD EPYC, Intel Xeon).", "r²SCAN+rVV10 single point on a slab, with a search for lower electronic states, 2 runs (90 to 100 atoms): 209 to 367 s each on 16 vCPUs (Intel Xeon).", "optB88-vdW single point on a slab, with a search for lower electronic states, 2 runs (90 to 100 atoms): 55 to 123 s each on 16 vCPUs (AMD EPYC, Intel Xeon).", "RPBE single point on a slab, with a search for lower electronic states, 2 runs (90 to 100 atoms): 47 to 205 s each on 16 vCPUs (AMD EPYC, Intel Xeon).", "rev-vdW-DF2 force constants of an adsorbate by finite differences in the DFT code, 2 runs (100 atoms): 570 to 995 s each on 16 vCPUs (AMD EPYC, Intel Xeon)."]}